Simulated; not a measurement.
{"material": "amorphous SiO₂/largely crystalline HfO₂ with an oxide layer of 75% Sc and 25% V", "family": "dipole layers between amorphous silica and largely crystalline hafnia", "design": {"dopant": "V", "codopant": "Sc", "share": 75}, "added_cations_1e14_per_cm2": {"Sc": 5.44, "V": 1.81}, "method": "Learned potentials made this structure. NEP89 quenched the two films, and PET-MAD relaxed them, and then, with every mass set to 25 u, melted the middle of the stack at 5000 K, held it at 3200 K for 4.5 ps, cooled it to 1400 K in 9 ps and then to 100 K, and relaxed it. r²SCAN at 500 eV (PAW, Γ point, dipole correction) then relaxed it for up to 12 steps, towards 0.12 eV/Å. Atoms tagged 0 stayed where the potentials put them, and those tagged 2 moved as one body. The undoped stacks' and crystalline oxides' values were calculated beforehand in the DFT code, with the same PAW files. A threshold shift is the vacuum step of a blank, which is the same stack with a layer of HfO₂, less this stack's.", "check_against_measurements": "This method missed its check: for six elements, differences between mean shifts were 0.32 V off, where 0.25 was allowed and predicting no change gives 0.44. That supports a large change's direction, and not its size. The other quantities are unchecked. Measured with Sc alone, in other stacks: −0.05 V for a whole film of its oxide, with fixed charge taken out (Adachi et al., ECS Transactions 11(4), 157, 2007). No measured shift was compared for V.", "limits": "There is no silicon channel, gate metal or fixed charge, and the layer was put at the interface by hand. The potentials have no explicit long-range electrostatics. PET-MAD's energies favour large dipoles more than r²SCAN's do, so it probably exaggerates differences between layers. The slab's free faces can set its gap. The melt's height is fixed by an assumed volume for each oxide, which the added thickness mostly repeats.", "note": "This is one small glass. Its step scatters from glass to glass by 0.6 to 1.2 V, depending on the layer, so only the mean of many is a prediction. A state's shares are as the DFT code divides it among the atoms, and another division would give other shares.", "zero_of_the_shifts": "The blank only adds HfO₂ to HfO₂, which should shift nothing, yet its vacuum step lies 0.26 ± 0.05 V from that of the stack with no layer, for an unknown cause. So the zero of these shifts is unsure by about that much, and those from the blank were mostly more negative than the measured ones. This layer's mean shift is negative from the blank and positive from the stack with no layer, so the calculation doesn't show which way it moves a threshold.", "threshold_shift_of_all_cells_V": {"mean": -0.195, "standard_error": 0.083, "cells": 126, "mean_from_the_stack_with_no_layer": 0.074}, "r2SCAN": {"vacuum_step_hafnia_less_silica_eV": -2.721, "slab_gap_eV": 2.659, "highest_filled_state_shares": {"Si": 0.02, "O": 0.96, "Hf": 0.01, "Sc": 0.01, "V": 0.0}, "lowest_empty_state_shares": {"Si": 0.0, "O": 0.27, "Hf": 0.02, "Sc": 0.02, "V": 0.68}, "threshold_shift_V": 0.855, "largest_force_left_eV_per_angstrom": 0.085, "dopants": {"Sc": {"effective_coordination_number": 4.54, "oxygen_bond_angstrom": 2.054, "share_of_its_oxygens_on_Si": 0.44, "share_of_its_oxygens_on_Hf": 0.56}, "V": {"effective_coordination_number": 3.76, "oxygen_bond_angstrom": 1.704, "share_of_its_oxygens_on_Si": 0.5, "share_of_its_oxygens_on_Hf": 0.25}}, "Si_O_Si_bridges": 41, "oxygens_on_one_Si": 14, "O_O_bonds": 0}, "structure_from_the_learned_potentials": {"cell_angstrom": [10.5, 10.5, 29.0], "elements": "Si O O O O Si O Si O O O O O O O O Si O O O O Si Si O Si Si Si Si O O O O O O O O O Si O O O Si Si O O O Si O Si Si Si Si O O Si O O O O O O O Si Si O O Si Si O Si O O O O O O O Hf O O O O O O Hf Hf Hf Hf Hf Hf Hf O O Hf Hf Hf Hf Hf Hf Hf Hf Hf Hf O O O O O Hf O O O Hf O O Hf O O O O O O O O O O O O O Hf O O Hf O O O O O Hf O O O O O O O O O O Sc Sc V O Sc O O O V O Sc Sc O O Sc O O", "tags": "0000011001100101111111111000100010000001101111100111010010010100111111102211121211121211122221211111122122122111212211122212221222112222111221121111111111111111111111", "positions_angstrom": [[9.438, 1.567, 7.295], [3.667, 6.087, 7.455], [10.252, 8.343, 5.675], [7.912, 2.169, 7.448], [0.241, 3.894, 8.576], [9.775, 9.455, 11.829], [7.095, 5.906, 14.684], [0.986, 3.529, 7.203], [6.335, 0.138, 7.21], [6.299, 6.39, 12.08], [5.872, 0.339, 11.08], [3.45, 8.221, 8.978], [4.907, 9.695, 5.318], [1.726, 2.021, 10.571], [9.073, 8.654, 8.174], [1.593, 3.768, 12.524], [10.314, 7.127, 13.532], [7.477, 2.301, 11.095], [0.908, 5.484, 10.537], [4.773, 2.798, 11.222], [10.476, 8.689, 13.09], [6.03, 7.295, 10.719], [8.398, 3.415, 11.752], [1.133, 6.326, 12.975], [10.181, 4.969, 9.636], [6.342, 1.71, 7.565], [2.511, 9.424, 8.388], [1.383, 8.343, 5.878], [5.791, 9.556, 13.377], [2.467, 2.821, 7.326], [5.47, 8.047, 7.258], [5.261, 2.635, 6.749], [7.862, 9.779, 15.091], [9.355, 0.16, 6.515], [1.267, 4.969, 6.529], [10.402, 2.577, 6.439], [9.43, 6.233, 8.915], [3.481, 10.419, 5.73], [10.253, 1.352, 8.689], [1.721, 10.206, 9.491], [5.321, 6.5, 9.486], [2.72, 5.62, 6.208], [5.433, 2.157, 14.814], [9.059, 4.285, 10.575], [5.886, 1.952, 9.064], [5.019, 8.445, 11.195], [1.79, 5.307, 11.882], [7.583, 8.795, 5.93], [6.082, 9.27, 6.394], [5.978, 1.878, 10.649], [4.96, 9.856, 11.987], [8.94, 7.699, 9.455], [2.229, 6.995, 5.444], [1.058, 1.624, 13.87], [9.071, 9.065, 6.586], [2.196, 9.582, 5.16], [8.341, 9.979, 12.398], [1.453, 8.596, 7.484], [3.56, 4.339, 5.542], [7.443, 7.731, 10.08], [3.37, 10.364, 7.37], [9.822, 8.337, 10.642], [4.518, 7.212, 8.267], [3.714, 2.834, 6.229], [9.557, 2.87, 12.722], [7.376, 4.315, 12.664], [0.448, 3.115, 13.492], [7.502, 5.893, 13.149], [4.428, 2.805, 13.714], [0.75, 0.922, 9.952], [3.772, 8.607, 18.034], [3.457, 1.497, 5.299], [0.298, 9.873, 21.814], [3.802, 2.099, 22.022], [3.342, 5.357, 11.575], [9.012, 3.54, 19.993], [7.054, 3.712, 18.249], [7.3, 0.626, 23.403], [5.508, 3.427, 20.195], [7.296, 9.872, 21.816], [0.101, 6.204, 18.141], [5.4, 8.688, 20.131], [2.1, 3.515, 20.208], [5.548, 7.033, 23.834], [7.366, 4.973, 19.774], [3.8, 0.625, 23.401], [8.928, 2.594, 17.947], [7.467, 10.338, 19.571], [1.83, 7.476, 18.276], [2.049, 8.464, 22.298], [9.049, 3.217, 22.318], [9.047, 4.591, 23.787], [2.05, 1.776, 23.838], [0.247, 4.838, 19.709], [5.549, 8.463, 22.298], [3.843, 6.626, 15.544], [2.233, 2.357, 18.44], [5.567, 2.236, 18.352], [5.754, 7.539, 18.417], [3.865, 4.789, 19.812], [3.836, 10.024, 19.663], [7.298, 5.883, 23.413], [3.798, 5.884, 23.412], [9.984, 1.442, 16.515], [9.048, 7.032, 23.833], [5.547, 9.838, 23.765], [5.873, 3.142, 16.07], [2.047, 4.591, 23.787], [5.55, 3.215, 22.319], [2.216, 5.991, 19.575], [7.309, 1.234, 18.0], [0.365, 3.962, 14.819], [0.298, 5.882, 23.411], [5.184, 6.235, 16.957], [3.797, 4.623, 21.833], [0.3, 0.626, 23.401], [2.138, 6.412, 16.586], [8.895, 4.241, 16.7], [9.072, 6.072, 20.101], [0.298, 4.624, 21.832], [5.548, 4.591, 23.787], [7.299, 4.625, 21.832], [2.097, 8.717, 20.122], [0.299, 2.102, 22.023], [9.052, 9.836, 23.766], [2.047, 7.032, 23.832], [9.034, 8.858, 20.2], [3.799, 7.347, 22.016], [0.298, 7.346, 22.015], [9.049, 8.462, 22.298], [5.479, 6.033, 19.773], [1.909, 0.751, 19.615], [2.051, 3.215, 22.318], [9.05, 1.775, 23.84], [7.298, 7.346, 22.015], [7.301, 2.101, 22.024], [9.33, 0.845, 19.385], [7.296, 8.859, 18.241], [0.291, 10.036, 19.753], [5.552, 1.776, 23.84], [2.05, 9.838, 23.767], [1.607, 10.227, 15.925], [0.265, 8.762, 18.2], [3.794, 9.872, 21.813], [5.608, 0.73, 19.816], [10.408, 0.293, 11.201], [3.996, 8.487, 15.179], [3.848, 3.567, 18.22], [0.433, 3.391, 18.258], [3.645, 10.046, 16.218], [6.944, 4.907, 16.402], [0.943, 1.239, 15.644], [3.557, 0.077, 12.236], [4.835, 4.55, 12.558], [8.934, 6.544, 12.795], [4.778, 0.868, 15.506], [10.155, 6.869, 15.107], [7.276, 10.399, 13.758], [3.855, 0.909, 18.063], [3.043, 1.96, 12.064], [9.034, 7.527, 18.626], [6.8, 1.607, 14.023], [7.45, 6.313, 18.121], [0.117, 5.309, 16.174], [4.207, 5.455, 14.122], [2.055, 2.245, 16.415]]}, "structure_after_r2SCAN": {"cell_angstrom": [10.5, 10.5, 29.0], "elements": "Si O O O O Si O Si O O O O O O O O Si O O O O Si Si O Si Si Si Si O O O O O O O O O Si O O O Si Si O O O Si O Si Si Si Si O O Si O O O O O O O Si Si O O Si Si O Si O O O O O O O Hf O O O O O O Hf Hf Hf Hf Hf Hf Hf O O Hf Hf Hf Hf Hf Hf Hf Hf Hf Hf O O O O O Hf O O O Hf O O Hf O O O O O O O O O O O O O Hf O O Hf O O O O O Hf O O O O O O O O O O Sc Sc V O Sc O O O V O Sc Sc O O Sc O O", "tags": "0000011001100101111111111000100010000001101111100111010010010100111111102211121211121211122221211111122122122111212211122212221222112222111221121111111111111111111111", "positions_angstrom": [[9.438, 1.567, 7.295], [3.667, 6.087, 7.455], [10.252, 8.343, 5.675], [7.912, 2.169, 7.448], [0.241, 3.894, 8.576], [9.771, 9.453, 11.816], [7.149, 6.011, 14.616], [0.986, 3.529, 7.203], [6.335, 0.138, 7.21], [6.352, 6.374, 12.024], [5.87, 0.32, 11.11], [3.45, 8.221, 8.978], [4.907, 9.695, 5.318], [1.705, 2.026, 10.574], [9.073, 8.654, 8.174], [1.606, 3.764, 12.554], [10.358, 7.13, 13.489], [7.464, 2.28, 11.089], [0.866, 5.454, 10.578], [4.784, 2.78, 11.229], [10.51, 8.695, 13.059], [6.035, 7.305, 10.697], [8.385, 3.408, 11.711], [1.211, 6.341, 12.988], [10.164, 4.962, 9.626], [6.342, 1.71, 7.565], [2.511, 9.424, 8.388], [1.383, 8.343, 5.878], [5.771, 9.58, 13.419], [2.467, 2.821, 7.326], [5.47, 8.047, 7.258], [5.261, 2.635, 6.749], [7.853, 9.804, 15.098], [9.355, 0.16, 6.515], [1.267, 4.969, 6.529], [10.402, 2.577, 6.439], [9.43, 6.233, 8.915], [3.481, 10.419, 5.73], [10.253, 1.352, 8.689], [1.732, 10.212, 9.498], [5.316, 6.494, 9.487], [2.72, 5.62, 6.208], [5.434, 2.203, 14.812], [9.002, 4.283, 10.523], [5.864, 1.911, 9.064], [5.024, 8.43, 11.235], [1.8, 5.29, 11.88], [7.583, 8.795, 5.93], [6.082, 9.27, 6.394], [5.972, 1.85, 10.644], [4.947, 9.846, 12.012], [8.936, 7.699, 9.444], [2.229, 6.995, 5.444], [0.976, 1.631, 13.889], [9.071, 9.065, 6.586], [2.196, 9.582, 5.16], [8.334, 9.959, 12.409], [1.453, 8.596, 7.484], [3.56, 4.339, 5.542], [7.432, 7.761, 10.05], [3.37, 10.364, 7.37], [9.806, 8.326, 10.644], [4.518, 7.212, 8.267], [3.714, 2.834, 6.229], [9.568, 2.852, 12.638], [7.405, 4.308, 12.672], [0.411, 3.129, 13.467], [7.555, 5.902, 13.089], [4.401, 2.821, 13.725], [0.742, 0.917, 9.944], [3.668, 8.809, 17.95], [3.457, 1.497, 5.299], [0.182, 10.108, 21.734], [3.686, 2.335, 21.942], [3.35, 5.321, 11.559], [8.906, 3.755, 19.917], [6.923, 3.904, 18.194], [7.185, 0.862, 23.322], [5.382, 3.646, 20.125], [7.18, 10.108, 21.735], [-0.01, 6.399, 18.067], [5.301, 8.907, 20.048], [1.991, 3.726, 20.13], [5.432, 7.269, 23.753], [7.237, 5.183, 19.688], [3.684, 0.861, 23.321], [8.812, 2.785, 17.907], [7.344, 10.532, 19.493], [1.715, 7.651, 18.172], [1.933, 8.7, 22.218], [8.933, 3.453, 22.238], [8.931, 4.827, 23.707], [1.934, 2.012, 23.758], [0.141, 5.057, 19.63], [5.433, 8.699, 22.218], [3.71, 6.736, 15.419], [2.125, 2.557, 18.364], [5.452, 2.409, 18.211], [5.646, 7.75, 18.31], [3.756, 4.982, 19.723], [3.713, 10.227, 19.581], [7.182, 6.119, 23.332], [3.682, 6.119, 23.332], [9.865, 1.58, 16.524], [8.932, 7.268, 23.753], [5.431, 10.073, 23.685], [5.839, 3.26, 16.025], [1.931, 4.827, 23.707], [5.434, 3.451, 22.239], [2.107, 6.205, 19.504], [7.215, 1.426, 17.934], [0.245, 3.991, 14.775], [0.182, 6.118, 23.331], [5.111, 6.498, 16.803], [3.681, 4.859, 21.753], [0.184, 0.862, 23.321], [2.09, 6.462, 16.584], [8.783, 4.408, 16.666], [8.956, 6.278, 20.027], [0.182, 4.86, 21.752], [5.432, 4.827, 23.706], [7.183, 4.861, 21.752], [1.984, 8.928, 20.042], [0.183, 2.337, 21.942], [8.936, 10.072, 23.686], [1.932, 7.268, 23.751], [8.917, 9.061, 20.128], [3.683, 7.583, 21.936], [0.182, 7.582, 21.934], [8.933, 8.698, 22.218], [5.344, 6.246, 19.654], [1.764, 0.966, 19.548], [1.935, 3.451, 22.238], [8.934, 2.011, 23.76], [7.182, 7.582, 21.935], [7.185, 2.337, 21.944], [9.213, 1.049, 19.348], [7.186, 9.062, 18.162], [0.173, 10.23, 19.668], [5.436, 2.011, 23.76], [1.934, 10.074, 23.686], [1.476, 10.326, 16.012], [0.149, 8.941, 18.134], [3.678, 10.107, 21.733], [5.494, 0.936, 19.715], [10.391, 0.293, 11.188], [3.732, 8.611, 15.064], [3.738, 3.77, 18.126], [0.34, 3.626, 18.161], [3.531, 10.16, 16.146], [6.844, 5.093, 16.333], [0.812, 1.322, 15.656], [3.549, 0.083, 12.254], [4.856, 4.555, 12.541], [9.012, 6.499, 12.731], [4.835, 0.948, 15.622], [10.178, 6.906, 15.064], [7.27, 10.413, 13.76], [3.706, 1.11, 18.019], [3.045, 1.968, 12.027], [8.926, 7.719, 18.543], [6.789, 1.628, 14.026], [7.336, 6.508, 18.045], [0.06, 5.351, 16.154], [4.286, 5.517, 14.102], [1.938, 2.367, 16.355]]}, "run_times": ["melt and quench of 2 cells with the learned potential PET-MAD, 64 runs (166 atoms): 2,687 to 6,491 s each on 4 vCPUs (AMD EPYC, Intel Xeon).", "r²SCAN relaxation, 128 runs (166 atoms): 112 to 1,077 s each on 16 vCPUs (AMD EPYC, Intel Xeon).", "HSE06 single point, 4 runs (166 atoms): 555 to 1,062 s each on 16 vCPUs (AMD EPYC, Intel Xeon)."]}